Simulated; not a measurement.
{"formula": "Fe2Ni3", "space_group": "Fdd2", "property": "plasma frequency and Fermi velocity", "method": {"name": "r²SCAN", "program": "The DFT code and BoltzTraP2 26.3.1", "known_error": "In our tests on 28 metals, its plasma frequencies missed the measured ones by 13% in the median and were mostly too high, most of all in the magnets Fe and FeSn, at 1.7 and 2.6 times the measured."}, "notes": ["BoltzTraP2 interpolated the bands from 313 irreducible k-points. The sums over the Fermi surface are at 300 K, without spin–orbit coupling. The plasma frequency is Drude's, unscreened. All electrons are taken to have one mean free path λ, which isn't calculated. Correlations that make electrons heavier are left out.", "These are the figures of the magnetic order that is given, and can change much with that order.", "The remaining notes are on the crystal's structure and ground state.", "r²SCAN puts the magnetic metals Cr, Fe and Co too low in energy beside many of their compounds, so one that has been made can seem unstable, most of all where that element is among its competing phases.", "r²SCAN can give a metal moments that are too large, or that the real one lacks, and can choose the wrong order."], "values": {"plasma_frequency_eV": 5.36, "rms_fermi_velocity_1e5_m_per_s": 4.59, "resistivity_times_mean_free_path_1e-16_ohm_m2": 12.4, "lowest_plasma_frequency_eV": 5.07, "highest_plasma_frequency_eV": 5.55, "resistivity_times_mean_free_path_along_best_axis_1e-16_ohm_m2": 12.0, "resistivity_times_mean_free_path_along_worst_axis_1e-16_ohm_m2": 13.1, "spin_polarisation_of_current_percent": 90}, "structure": {"cell": {"a": 8.454, "b": 11.992, "c": 4.428}, "sites": [["Fe", "16b", 0.0291, 0.1983, 0], ["Ni", "8a", 0, 0, 0.0578], ["Ni", "16b", 0.0457, 0.1013, 0.5313]], "relaxed_in": "r²SCAN", "starting_structure": "a calculated one from the Alexandria database"}, "ground_state": {"method": "r²SCAN", "program": "dft", "energy_above_hull_meV_per_atom": 95, "magnetic_order": "ferromagnetic"}, "notes_on_the_results": {"notes": ["The plasma frequency is 5.55 eV along c, 5.45 along a and 5.07 along b, with a root mean square of 5.36.", "The resistivity times λ is 12.0 × 10⁻¹⁶ Ω m² along a, 12.1 along c and 13.1 along b, with a harmonic mean of 12.4.", "The mean plasma frequency is 5.22 eV for the majority spin and 1.21 eV for the minority spin, which add in squares. In these sums the two spins have 0.14 and 0.45 states per eV and atom, with root-mean-square velocities of 9.28 and 1.18 × 10⁵ m/s. With one relaxation time, the current's spin polarisation is 90%, in favour of the majority spin.", "The remaining notes are on the crystal's structure and ground state.", "Another structure of this formula, one from Alexandria in space group C2/m, lies 54 meV per atom below the crystal."]}, "run_times": {"this_property": ["r²SCAN single point with band energies, 3 runs (10 atoms, 864 k-points, spin-polarised): from 45 s (bands at 313 k-points) to 47 s (bands at 147 k-points) on 16 vCPUs (AMD EPYC), summing to 2.3 min.", "BoltzTraP2, band interpolation and Boltzmann transport, 2 runs (10 atoms, 17 bands): 37 s (313 irreducible k-points) and 41 s (147 irreducible k-points) on 4 vCPUs (AMD EPYC).", "Together these used 42 vCPU-minutes."]}}